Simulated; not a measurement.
{"material": "amorphous SiO₂/largely crystalline HfO₂ with an oxide layer of 75% Sr and 25% Al", "family": "dipole layers between amorphous silica and largely crystalline hafnia", "design": {"dopant": "Al", "codopant": "Sr", "share": 75}, "added_cations_1e14_per_cm2": {"Al": 1.81, "Sr": 5.44}, "method": "Learned potentials made this structure. NEP89 quenched the two films, and PET-MAD relaxed them, and then, with every mass set to 25 u, melted the middle of the stack at 5000 K, held it at 3200 K for 4.5 ps, cooled it to 1400 K in 9 ps and then to 100 K, and relaxed it. r²SCAN at 500 eV (PAW, Γ point, dipole correction) then relaxed it for up to 12 steps, towards 0.12 eV/Å. Atoms tagged 0 stayed where the potentials put them, and those tagged 2 moved as one body. The undoped stacks' and crystalline oxides' values were calculated beforehand in the DFT code, with the same PAW files. A threshold shift is the vacuum step of a blank, which is the same stack with a layer of HfO₂, less this stack's.", "check_against_measurements": "This method missed its check: for six elements, differences between mean shifts were 0.32 V off, where 0.25 was allowed and predicting no change gives 0.44. That supports a large change's direction, and not its size. The other quantities are unchecked. Measured with Al alone, in other stacks: +40 mV for each 10¹⁴/cm² (Suarez-Segovia et al., IEEE Electron Device Letters), and +0.12 V for 0.56 nm of its oxide (Zheng et al., IEEE Transactions on Electron Devices, 2022). Measured with Sr alone, in other stacks: the most negative of five caps of unknown dose (Kirsch et al., Applied Physics Letters, 2008), whose shifts were 0.25 to 0.6 V in size (Sivasubramani et al., VLSI Symposium 2007).", "limits": "There is no silicon channel, gate metal or fixed charge, and the layer was put at the interface by hand. The potentials have no explicit long-range electrostatics. PET-MAD's energies favour large dipoles more than r²SCAN's do, so it probably exaggerates differences between layers. The slab's free faces can set its gap. The melt's height is fixed by an assumed volume for each oxide, which the added thickness mostly repeats.", "note": "This is one small glass. Its step scatters from glass to glass by 0.6 to 1.2 V, depending on the layer, so only the mean of many is a prediction. A state's shares are as the DFT code divides it among the atoms, and another division would give other shares.", "zero_of_the_shifts": "The blank only adds HfO₂ to HfO₂, which should shift nothing, yet its vacuum step lies 0.26 ± 0.05 V from that of the stack with no layer, for an unknown cause. So the zero of these shifts is unsure by about that much, and those from the blank were mostly more negative than the measured ones.", "threshold_shift_of_all_cells_V": {"mean": -0.864, "standard_error": 0.083, "cells": 128, "mean_from_the_stack_with_no_layer": -0.599}, "r2SCAN": {"vacuum_step_hafnia_less_silica_eV": -0.257, "slab_gap_eV": 4.109, "highest_filled_state_shares": {"O": 0.94, "Si": 0.0, "Hf": 0.04, "Sr": 0.03, "Al": 0.0}, "lowest_empty_state_shares": {"O": 0.61, "Si": 0.13, "Hf": 0.01, "Sr": 0.25, "Al": 0.01}, "threshold_shift_V": -0.973, "largest_force_left_eV_per_angstrom": 0.062, "dopants": {"Al": {"effective_coordination_number": 3.96, "oxygen_bond_angstrom": 1.763, "share_of_its_oxygens_on_Si": 0.38, "share_of_its_oxygens_on_Hf": 0.5}, "Sr": {"effective_coordination_number": 5.65, "oxygen_bond_angstrom": 2.576, "share_of_its_oxygens_on_Si": 0.55, "share_of_its_oxygens_on_Hf": 0.41}}, "Si_O_Si_bridges": 45, "oxygens_on_one_Si": 7, "O_O_bonds": 0}, "structure_from_the_learned_potentials": {"cell_angstrom": [10.5, 10.5, 29.0], "elements": "O Si O O Si Si O O O O O Si O Si O Si O O Si O O O O Si Si O Si O Si O Si O O O Si Si O O Si O O O Si O Si O Si Si Si O O O Si Si O O O Si O O O O O O O Si O O O O O O O O O Hf Hf O O O O O O O O Hf O O O O O O O Hf O O O O O O Hf Hf O O O O Hf O Hf Hf O O O Hf Hf O O O O Hf O O O Hf O Hf O O O Hf Hf Hf O Hf O Hf O Hf Hf Hf Hf O O Hf O Sr O O O O O Sr Al O Sr O Sr Sr Sr Al O", "tags": "10000011001001100010110110111100101010111001000100110000111000100000101021221112222212211222121221111221111112211112122111212222222222111122111111111111111111111", "positions_angstrom": [[8.34, 9.335, 9.665], [5.124, 1.172, 6.292], [5.323, 3.706, 8.63], [8.865, 1.651, 5.995], [7.66, 2.62, 6.514], [10.136, 1.412, 6.965], [6.844, 1.931, 16.03], [3.596, 0.526, 10.458], [8.237, 4.099, 6.261], [4.528, 6.225, 8.636], [2.565, 8.346, 14.843], [8.641, 9.618, 8.122], [7.549, 8.554, 5.27], [5.049, 0.618, 11.157], [4.906, 1.127, 12.698], [0.167, 6.698, 8.656], [8.772, 8.165, 7.42], [3.753, 8.69, 9.097], [2.866, 9.971, 9.456], [9.89, 0.076, 7.843], [10.236, 9.431, 11.887], [7.706, 7.791, 11.809], [0.75, 8.021, 7.86], [1.373, 5.046, 13.586], [0.718, 8.434, 11.119], [2.434, 0.303, 8.156], [7.265, 9.068, 10.957], [2.79, 5.905, 13.837], [4.321, 2.538, 13.336], [3.27, 4.422, 10.021], [5.025, 7.752, 8.681], [9.002, 6.321, 5.452], [5.968, 1.81, 10.389], [10.246, 2.674, 7.994], [2.259, 3.756, 11.091], [6.013, 2.256, 8.827], [1.702, 7.805, 12.244], [3.163, 4.462, 7.233], [10.146, 2.691, 9.73], [2.732, 6.911, 17.99], [5.721, 9.695, 11.034], [3.552, 1.296, 5.912], [1.809, 5.321, 6.93], [9.653, 1.331, 13.039], [9.44, 5.14, 6.48], [1.423, 5.681, 8.483], [2.34, 0.419, 6.546], [1.914, 7.364, 13.801], [8.935, 7.883, 5.811], [7.305, 10.165, 7.397], [1.547, 9.37, 10.135], [9.736, 1.237, 10.401], [4.047, 4.688, 8.625], [1.264, 8.144, 6.311], [5.156, 1.198, 7.93], [0.493, 4.634, 6.21], [6.29, 7.76, 9.667], [9.456, 0.353, 11.781], [1.211, 2.877, 10.241], [9.471, 5.82, 7.957], [0.996, 1.225, 6.14], [10.416, 8.448, 5.407], [0.49, 6.406, 14.068], [2.024, 6.709, 6.064], [6.22, 2.295, 5.802], [6.49, 9.203, 6.349], [7.465, 2.416, 8.118], [5.609, 8.139, 7.205], [10.436, 7.216, 10.194], [2.268, 9.375, 6.024], [9.105, 3.791, 10.3], [5.518, 10.246, 5.614], [4.373, 5.038, 23.68], [5.492, 3.285, 18.118], [6.858, 10.287, 21.912], [8.333, 3.288, 23.299], [9.285, 6.798, 19.531], [2.978, 1.738, 19.352], [0.214, 6.786, 18.002], [1.608, 3.284, 21.913], [4.376, 8.536, 23.676], [6.855, 3.288, 21.916], [9.58, 3.296, 21.712], [4.376, 1.537, 23.677], [1.098, 3.769, 14.498], [5.743, 5.038, 22.207], [4.333, 10.289, 21.719], [8.214, 5.072, 19.767], [8.121, 3.387, 17.903], [1.608, 6.784, 21.915], [1.933, 1.532, 23.727], [9.628, 1.54, 23.665], [0.202, 1.492, 20.028], [0.494, 5.035, 22.198], [0.132, 10.149, 18.107], [7.187, 8.539, 23.728], [1.932, 5.032, 23.728], [2.993, 4.918, 19.607], [2.922, 8.546, 19.94], [5.451, 1.518, 20.091], [1.33, 1.317, 18.266], [0.498, 8.533, 22.196], [4.329, 6.79, 21.721], [5.51, 5.021, 20.09], [5.434, 8.612, 19.858], [8.254, 3.864, 14.424], [6.811, 1.583, 18.044], [8.201, 1.566, 19.644], [6.628, 8.536, 18.028], [0.498, 1.534, 22.195], [7.188, 1.536, 23.726], [5.797, 8.447, 16.25], [7.956, 6.781, 17.782], [9.183, 10.25, 19.561], [4.284, 3.276, 19.674], [1.933, 8.536, 23.727], [1.436, 1.668, 16.305], [6.857, 6.787, 21.917], [1.61, 10.285, 21.91], [1.498, 5.126, 18.285], [8.174, 8.486, 19.726], [5.415, 6.637, 18.164], [9.626, 5.04, 23.672], [9.389, 3.312, 19.55], [9.628, 8.536, 23.668], [8.334, 6.786, 23.3], [4.328, 3.293, 21.722], [9.581, 6.788, 21.711], [7.186, 5.037, 23.73], [3.078, 3.283, 23.306], [8.334, 10.286, 23.297], [5.745, 1.537, 22.205], [9.584, 10.288, 21.711], [3.08, 10.284, 23.303], [0.214, 8.475, 20.076], [6.764, 5.01, 18.269], [2.601, 4.352, 16.748], [4.089, 6.796, 19.619], [3.08, 6.783, 23.306], [5.746, 8.538, 22.205], [4.125, 10.329, 19.547], [0.25, 5.08, 20.03], [0.428, 3.299, 18.157], [1.49, 8.5, 18.519], [3.566, 2.237, 14.732], [7.943, 6.136, 10.209], [3.267, 3.09, 12.211], [7.87, 10.481, 11.789], [1.311, 4.752, 11.994], [6.425, 4.98, 16.144], [5.64, 3.417, 13.689], [4.125, 10.218, 15.796], [6.697, 3.5, 15.197], [5.329, 0.043, 17.964], [8.53, 6.124, 15.365], [2.677, 10.118, 17.962], [9.608, 2.044, 15.301], [4.292, 6.404, 15.98], [7.797, 2.727, 12.231], [2.268, 3.043, 15.635], [7.866, 10.244, 17.896]]}, "structure_after_r2SCAN": {"cell_angstrom": [10.5, 10.5, 29.0], "elements": "O Si O O Si Si O O O O O Si O Si O Si O O Si O O O O Si Si O Si O Si O Si O O O Si Si O O Si O O O Si O Si O Si Si Si O O O Si Si O O O Si O O O O O O O Si O O O O O O O O O Hf Hf O O O O O O O O Hf O O O O O O O Hf O O O O O O Hf Hf O O O O Hf O Hf Hf O O O Hf Hf O O O O Hf O O O Hf O Hf O O O Hf Hf Hf O Hf O Hf O Hf Hf Hf Hf O O Hf O Sr O O O O O Sr Al O Sr O Sr Sr Sr Al O", "tags": "10000011001001100010110110111100101010111001000100110000111000100000101021221112222212211222121221111221111112211112122111212222222222111122111111111111111111111", "positions_angstrom": [[8.324, 9.283, 9.661], [5.124, 1.172, 6.292], [5.323, 3.706, 8.63], [8.865, 1.651, 5.995], [7.66, 2.62, 6.514], [10.136, 1.412, 6.965], [6.79, 2.16, 15.422], [3.574, 0.485, 10.456], [8.237, 4.099, 6.261], [4.528, 6.225, 8.636], [2.512, 8.45, 14.58], [8.641, 9.618, 8.122], [7.549, 8.554, 5.27], [5.029, 0.575, 11.137], [4.849, 1.128, 12.652], [0.167, 6.698, 8.656], [8.772, 8.165, 7.42], [3.753, 8.69, 9.097], [2.84, 9.961, 9.439], [9.89, 0.076, 7.843], [10.215, 9.456, 11.868], [7.64, 7.756, 11.891], [0.75, 8.021, 7.86], [1.245, 5.204, 13.291], [0.672, 8.513, 11.01], [2.434, 0.303, 8.156], [7.226, 9.013, 10.954], [2.695, 5.999, 13.542], [4.289, 2.625, 13.114], [3.245, 4.408, 9.971], [5.025, 7.752, 8.681], [9.002, 6.321, 5.452], [5.956, 1.752, 10.362], [10.246, 2.674, 7.994], [2.171, 3.75, 10.968], [6.013, 2.256, 8.827], [1.813, 7.935, 11.985], [3.163, 4.462, 7.233], [10.104, 2.674, 9.69], [2.654, 7.046, 17.402], [5.681, 9.641, 11.073], [3.552, 1.296, 5.912], [1.809, 5.321, 6.93], [9.576, 1.393, 12.969], [9.44, 5.14, 6.48], [1.423, 5.681, 8.483], [2.34, 0.419, 6.546], [1.867, 7.475, 13.537], [8.935, 7.883, 5.811], [7.305, 10.165, 7.397], [1.428, 9.463, 9.991], [9.614, 1.246, 10.359], [4.047, 4.688, 8.625], [1.264, 8.144, 6.311], [5.156, 1.198, 7.93], [0.493, 4.634, 6.21], [6.29, 7.761, 9.682], [9.395, 0.367, 11.77], [1.172, 2.801, 10.158], [9.471, 5.82, 7.957], [0.996, 1.225, 6.14], [10.416, 8.448, 5.407], [0.406, 6.597, 13.694], [2.024, 6.709, 6.064], [6.22, 2.295, 5.802], [6.49, 9.203, 6.349], [7.465, 2.416, 8.118], [5.609, 8.139, 7.205], [10.388, 7.252, 10.165], [2.268, 9.375, 6.024], [9.096, 3.817, 10.21], [5.518, 10.246, 5.614], [4.263, 5.196, 23.035], [5.417, 3.463, 17.492], [6.748, 10.445, 21.268], [8.222, 3.445, 22.655], [9.2, 6.967, 18.887], [2.901, 1.892, 18.746], [0.152, 6.949, 17.404], [1.498, 3.442, 21.269], [4.265, 8.694, 23.032], [6.745, 3.446, 21.272], [9.47, 3.454, 21.067], [4.266, 1.695, 23.032], [1.0, 3.928, 14.187], [5.633, 5.196, 21.562], [4.223, 10.447, 21.075], [8.126, 5.238, 19.142], [8.042, 3.552, 17.263], [1.498, 6.942, 21.271], [1.823, 1.69, 23.082], [9.518, 1.697, 23.021], [0.092, 1.648, 19.393], [0.384, 5.192, 21.554], [0.048, 10.293, 17.481], [7.077, 8.696, 23.083], [1.822, 5.19, 23.084], [2.886, 5.094, 19.06], [2.823, 8.711, 19.319], [5.368, 1.673, 19.417], [1.262, 1.431, 17.683], [0.387, 8.691, 21.552], [4.219, 6.947, 21.077], [5.417, 5.182, 19.443], [5.344, 8.787, 19.262], [8.138, 4.227, 13.87], [6.706, 1.749, 17.448], [8.1, 1.741, 19.013], [6.584, 8.705, 17.439], [0.388, 1.691, 21.551], [7.078, 1.694, 23.082], [5.966, 8.493, 15.542], [7.885, 6.96, 17.167], [9.098, 10.419, 18.924], [4.176, 3.456, 19.025], [1.823, 8.693, 23.083], [1.338, 1.774, 15.753], [6.747, 6.945, 21.273], [1.5, 10.442, 21.266], [1.404, 5.291, 17.726], [8.071, 8.659, 19.078], [5.352, 6.858, 17.586], [9.516, 5.197, 23.028], [9.293, 3.477, 18.918], [9.518, 8.694, 23.023], [8.224, 6.943, 22.656], [4.218, 3.45, 21.077], [9.47, 6.946, 21.067], [7.076, 5.195, 23.085], [2.968, 3.441, 22.661], [8.224, 10.443, 22.653], [5.635, 1.694, 21.561], [9.473, 10.446, 21.067], [2.97, 10.441, 22.658], [0.109, 8.639, 19.434], [6.688, 5.201, 17.662], [2.626, 4.453, 16.333], [3.992, 6.966, 19.014], [2.97, 6.941, 22.661], [5.636, 8.695, 21.56], [4.048, 10.478, 18.918], [0.143, 5.224, 19.404], [0.316, 3.45, 17.512], [1.408, 8.654, 17.886], [3.635, 2.404, 14.554], [7.952, 6.079, 10.25], [3.111, 3.028, 12.074], [7.83, 10.416, 11.772], [1.224, 4.848, 11.714], [6.263, 5.226, 15.573], [5.565, 3.601, 13.188], [4.162, 10.322, 15.171], [6.635, 3.77, 14.683], [5.272, 0.124, 17.313], [7.882, 6.856, 14.514], [2.614, 10.271, 17.348], [9.492, 2.526, 15.121], [4.196, 6.528, 15.498], [7.764, 2.734, 12.028], [2.215, 3.168, 15.248], [7.802, 10.433, 17.264]]}, "run_times": ["melt and quench of 2 cells with the learned potential PET-MAD, 64 runs (161 atoms): 2,512 to 5,317 s each on 4 vCPUs (AMD EPYC, Intel Xeon).", "r²SCAN relaxation, 128 runs (161 atoms): 124 to 1,238 s each on 16 vCPUs (AMD EPYC, Intel Xeon).", "HSE06 single point, 4 runs (161 atoms): 548 to 778 s each on 16 vCPUs (AMD EPYC, Intel Xeon)."]}